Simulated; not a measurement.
{"formula": "V2Fe5", "space_group": "I4/mmm", "property": "orbital make-up of the electronic states", "method": {"name": "r²SCAN, with Löwdin's projections of the states", "program": "our DFT code", "known_error": "In our tests on 61 crystals, our DFT code and VASP agreed within 0.05 eV on a centre and 1 point on a share nine times in ten, but another choice of orbitals often changes a share by 10 to 60% of itself, and typically moves a centre by 0.1 eV, or by 0.3 for an early metal's d and 0.7 for a metal's p."}, "notes": ["Our DFT code projects the states on free atoms' orbitals, made orthogonal by Löwdin's method, and our own script averages over energy, so counts and shares are approximate.", "A shell's centre is the mean energy of the middle 80% of its filled states, over all its element's atoms, and its marks are the means around their 10% and 90% points. Its count includes its share of the bonds, so a formally empty shell has one too.", "Energies are from the Fermi level, and states are counted down to −12 eV, or −17 for V 3d. A shell may have gaps between its marks, so its centre is a mean and needn't be a level. Weight in a distant band can pull a mark far out, and the centre too.", "Densities of states are of both spins, and are converged to about 5%, except beside narrow peaks and in dips. Those at the Fermi level are averaged over about 0.1 eV, so beside a steep edge they take in its tail.", "The rest of the states lies in shells that aren't named, such as most elements' outer s, or in no orbital, as between the atoms. Most metals' empty p shells aren't projected on, so their neighbours' counts and shares take in part of that weight.", "The remaining notes are on the crystal's structure and ground state.", "r²SCAN puts the magnetic metals Cr, Fe and Co too low in energy beside many of their compounds, so one that has been made can seem unstable, most of all where that element is among its competing phases.", "r²SCAN can give a metal moments that are too large, or that the real one lacks, and can choose the wrong order."], "values": {"filled_shells": {"V 3d": {"electrons_per_atom": 4.0, "centre_eV": -1.81, "lower_mark_eV": -3.6, "upper_mark_eV": -0.5}, "Fe 3d": {"electrons_per_atom": 6.8, "centre_eV": -2.41, "lower_mark_eV": -4.3, "upper_mark_eV": -0.8}}, "states_at_the_fermi_level_per_eV_per_atom": 0.59, "mean_states_per_eV_per_atom_in_ranges_from_the_fermi_level": {"−1.5 to 0 eV": 1.35, "−0.3 to 0 eV": 0.66, "0 to 0.3 eV": 0.49, "0 to 1.5 eV": 0.65}, "shares_at_the_fermi_level_percent": {"Fe 3d": 61, "V 3d": 25, "the rest": 14}, "states_at_the_fermi_level_per_eV_per_atom_of_its_element": {"V 3d": 0.52, "Fe 3d": 0.51}}, "structure": {"cell": {"a": 2.918, "c": 19.906}, "sites": [["V", "4e", 0, 0, 0.2892], ["Fe", "2a", 0, 0, 0], ["Fe", "4e", 0, 0, 0.1416], ["Fe", "4e", 0, 0, 0.4306]], "relaxed_in": "r²SCAN", "starting_structure": "a calculated one from the Alexandria database"}, "ground_state": {"method": "r²SCAN", "program": "our DFT code", "energy_above_hull_meV_per_atom": 51, "magnetic_order": "antiferromagnetic"}, "notes_on_the_results": {"notes": ["Within 1.5 eV of the Fermi level the density of states, per eV and atom and averaged over about 0.1 eV, is highest (1.92) at −1.25 eV. It stays above half of that from −2.38 to −0.33 eV, which reaches beyond those 1.5 eV. Within 1.5 eV of the Fermi level it is lowest (0.37) at +0.40 eV."]}, "run_times": {"this_property": ["Our DFT code, r²SCAN single point with density of states (14 atoms, 432 k-points, 1,936-point k-mesh for the density of states, spin-polarised): 46 s on 16 vCPUs (AMD EPYC)."]}}